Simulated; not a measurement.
{"formula": "Ni5Ga2Ge", "space_group": "I4/mmm", "property": "Bader charges", "method": {"name": "r²SCAN, with Bader's analysis of the density", "program": "our DFT code", "known_error": "In our tests on over 100 crystals, our DFT code's and VASP's mean charges of an element differed by 0.01 e in the median, and by about 0.3 e at most, in perchlorates, where our DFT code's match a calculation with all the electrons."}, "notes": ["Sites are numbered by element in the order of the structure's list, and are given only where an element's atoms differ by 0.05 e or more.", "A Bader charge is not an oxidation state: in a salt it's usually smaller, and in an alloy it also counts how the atoms share the space.", "Our own script averages the atoms' charges, and gives any maximum of the density on a bond between two like atoms of a non-metal or metalloid to those atoms.", "Electrons between the atoms, as in an electride, count as an atom's unless the density has a maximum there."], "values": {"mean_charges_e": {"Ni": -0.15, "Ga": 0.31, "Ge": 0.15}, "charges_of_unlike_sites_e": {"Ni1": -0.04, "Ni2": -0.18}, "mean_basin_volumes_Å3": {"Ni": 11.2, "Ga": 11.5, "Ge": 13.1}}, "structure": {"cell": {"a": 3.662, "c": 13.734}, "sites": [["Ni", "2a", 0, 0, 0], ["Ni", "8g", 0, 0.5, 0.1251], ["Ga", "4e", 0, 0, 0.2448], ["Ge", "2b", 0, 0, 0.5]], "relaxed_in": "r²SCAN", "starting_structure": "a calculated one from the Alexandria database"}, "ground_state": {"method": "r²SCAN", "program": "our DFT code", "energy_above_hull_meV_per_atom": 67, "magnetic_order": "none"}, "run_times": {"this_property": ["Our DFT code, r²SCAN single point with Bader charges (8 atoms, 1,125 k-points): 21 s on 4 vCPUs (AMD EPYC)."]}}